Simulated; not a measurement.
{"formula": "Mn5B2P", "space_group": "I4/mcm", "property": "orbital make-up of the electronic states", "method": {"name": "r²SCAN, with Löwdin's projections of the states", "program": "our DFT code", "known_error": "In our tests on 61 crystals, our DFT code and VASP agreed within 0.05 eV on a centre and 1 point on a share nine times in ten, but another choice of orbitals often changes a share by 10 to 60% of itself, and typically moves a centre by 0.1 eV, or by 0.3 for an early metal's d and 0.7 for a metal's p."}, "notes": ["Our DFT code projects the states on free atoms' orbitals, made orthogonal by Löwdin's method, and our own script averages over energy, so counts and shares are approximate.", "A shell's centre is the mean energy of the middle 80% of its filled states, over all its element's atoms, and its marks are the means around their 10% and 90% points. Its count includes its share of the bonds, so a formally empty shell has one too.", "Energies are from the Fermi level, and states are counted down to −12 eV, or −17 for B 2p and P 3p. A shell may have gaps between its marks, so its centre is a mean and needn't be a level. Weight in a distant band can pull a mark far out, and the centre too.", "Densities of states are of both spins, and are converged to about 5%, except beside narrow peaks and in dips. Those at the Fermi level are averaged over about 0.1 eV, so beside a steep edge they take in its tail.", "The rest of the states lies in shells that aren't named, such as most elements' outer s, or in no orbital, as between the atoms. Most metals' empty p shells aren't projected on, so their neighbours' counts and shares take in part of that weight.", "The remaining notes are on the crystal's structure and ground state.", "r²SCAN can give a metal moments that are too large, or that the real one lacks, and can choose the wrong order."], "structure": {"cell": {"a": 5.538, "c": 10.367}, "sites": [["Mn", "4c", 0, 0, 0], ["Mn", "16l", 0.1702, 0.6702, 0.1389], ["B", "8h", 0.3818, 0.8818, 0], ["P", "4a", 0, 0, 0.25]], "relaxed_in": "r²SCAN", "starting_structure": "a calculated one from the Materials Project"}, "values": {"filled_shells": {"Mn 3d": {"electrons_per_atom": 5.9, "centre_eV": -2.37, "lower_mark_eV": -5.2, "upper_mark_eV": -0.6}, "B 2p": {"electrons_per_atom": 2.7, "centre_eV": -4.57, "lower_mark_eV": -8.3, "upper_mark_eV": -2.2}, "P 3p": {"electrons_per_atom": 3.8, "centre_eV": -5.57, "lower_mark_eV": -7.3, "upper_mark_eV": -3.1}}, "states_at_the_fermi_level_per_eV_per_atom": 0.56, "mean_states_per_eV_per_atom_in_ranges_from_the_fermi_level": {"−1.5 to 0 eV": 0.96, "−0.3 to 0 eV": 0.6, "0 to 0.3 eV": 0.44, "0 to 1.5 eV": 0.54}, "shares_at_the_fermi_level_percent": {"Mn 3d": 85, "P 3p": 6, "B 2p": 4, "the rest": 5}, "states_at_the_fermi_level_per_eV_per_atom_of_its_element": {"Mn 3d": 0.77, "B 2p": 0.094, "P 3p": 0.26}}, "ground_state": {"method": "r²SCAN", "program": "our DFT code", "energy_above_hull_meV_per_atom": 10, "magnetic_order": "ferromagnetic"}, "notes_on_the_results": {"notes": ["Within 1.5 eV of the Fermi level the density of states, per eV and atom and averaged over about 0.1 eV, is highest (1.68) at −1.40 eV. It stays above half of that from −1.83 to −0.83 eV. Within 1.5 eV of the Fermi level it is lowest (0.36) at +0.30 eV."]}, "run_times": {"this_property": ["Our DFT code, r²SCAN single point with density of states (16 atoms, 7×7×7 k-mesh, 14×14×14 k-mesh for the density of states, spin-polarised): 91 s on 16 vCPUs (AMD EPYC)."]}}